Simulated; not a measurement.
{"material": "amorphous SiO₂/largely crystalline HfO₂ with an oxide layer of 75% Sn and 25% Nd", "family": "dipole layers between amorphous silica and largely crystalline hafnia", "design": {"dopant": "Sn", "codopant": "Nd", "share": 25}, "added_cations_1e14_per_cm2": {"Nd": 1.81, "Sn": 5.44}, "method": "Learned potentials made this structure. NEP89 quenched the two films, and PET-MAD relaxed them, and then, with every mass set to 25 u, melted the middle of the stack at 5000 K, held it at 3200 K for 4.5 ps, cooled it to 1400 K in 9 ps and then to 100 K, and relaxed it. r²SCAN in our DFT code at 500 eV (PAW, Γ point, dipole correction) then relaxed it for up to 12 steps, towards 0.12 eV/Å. Atoms tagged 0 stayed where the potentials put them, and those tagged 2 moved as one body. The undoped stacks' and crystalline oxides' values were calculated beforehand in our DFT code, with the same PAW files. A threshold shift is the vacuum step of a blank, which is the same stack with a layer of HfO₂, less this stack's. The learned potential is poor for open 4f shells, so it melted La in place of Nd, and only the DFT relaxation tells the two apart. There Nd is trivalent, with its 4f electrons held in the core, so their levels are left out of the gap.", "check_against_measurements": "This method missed its check: for six elements, differences between mean shifts were 0.32 V off, where 0.25 was allowed and predicting no change gives 0.44. That supports a large change's direction, and not its size. The other quantities are unchecked. No measured shift was compared for Nd. No measured shift was compared for Sn.", "limits": "There is no silicon channel, gate metal or fixed charge, and the layer was put at the interface by hand. The potentials have no explicit long-range electrostatics. PET-MAD's energies favour large dipoles more than r²SCAN's do, so it probably exaggerates differences between layers. The slab's free faces can set its gap. The melt's height is fixed by an assumed volume for each oxide, which the added thickness mostly repeats.", "note": "This is one small glass. Its step scatters from glass to glass by 0.6 to 1.2 V, depending on the layer, so only the mean of many is a prediction. A state's shares are as our DFT code divides it among the atoms, and another division would give other shares.", "caution": "Some of these results are doubtful; see the notes after them.", "zero_of_the_shifts": "The blank only adds HfO₂ to HfO₂, which should shift nothing, yet its vacuum step lies 0.26 ± 0.05 V from that of the stack with no layer, for an unknown cause. So the zero of these shifts is unsure by about that much, and those from the blank were mostly more negative than the measured ones. This layer's mean shift is negative from the blank and positive from the stack with no layer, so the calculation doesn't show which way it moves a threshold.", "threshold_shift_of_all_cells_V": {"mean": -0.174, "standard_error": 0.07, "cells": 122, "mean_from_the_stack_with_no_layer": 0.072}, "r2SCAN": {"vacuum_step_hafnia_less_silica_eV": -1.187, "slab_gap_eV": 3.618, "highest_filled_state_shares": {"O": 0.95, "Si": 0.0, "Hf": 0.05, "Sn": 0.0, "Nd": 0.0}, "lowest_empty_state_shares": {"O": 0.61, "Si": 0.02, "Hf": 0.1, "Sn": 0.25, "Nd": 0.03}, "threshold_shift_V": -0.313, "largest_force_left_eV_per_angstrom": 0.076, "dopants": {"Nd": {"effective_coordination_number": 4.98, "oxygen_bond_angstrom": 2.424, "share_of_its_oxygens_on_Si": 0.09, "share_of_its_oxygens_on_Hf": 1.0}, "Sn": {"effective_coordination_number": 5.54, "oxygen_bond_angstrom": 2.037, "share_of_its_oxygens_on_Si": 0.3, "share_of_its_oxygens_on_Hf": 0.88}}, "Si_O_Si_bridges": 40, "oxygens_on_one_Si": 16, "O_O_bonds": 0}, "structure_from_the_learned_potentials": {"cell_angstrom": [10.5, 10.5, 29.0], "elements": "O Si O O O O Si O O O Si O O O Si O O Si O Si O Si O O O Si O Si Si O Si Si O O O O Si O O O O O Si O O O O O Si Si Si Si O O O O O O O O Si O O Si Si Si O O Si O Si O O Hf O Hf Hf Hf Hf O Hf O Hf Hf O O Hf O Hf O Hf O Hf O O Hf O O O Hf O Hf O O O O O O O O O O Hf O O O O O O O O O O O Hf Hf Hf O Hf O O Hf O O O O Hf O Hf O Hf O O O O Sn O O Sn Sn O O O O O O O Sn Sn Nd O Sn Nd O O O O", "tags": "01010000100110100100010101110100001000111101111011010101101111101001001111221122122112121211222211111221222112212122211112221221111212111222212111111111111111111111111", "positions_angstrom": [[2.121, 7.28, 5.029], [6.116, 8.621, 9.769], [10.264, 1.556, 7.764], [5.035, 1.796, 11.588], [2.691, 8.242, 7.518], [8.355, 8.876, 6.583], [4.831, 10.38, 5.912], [0.05, 10.174, 5.803], [9.544, 8.194, 12.519], [6.27, 8.581, 8.151], [0.687, 0.964, 6.54], [1.323, 7.485, 9.71], [1.298, 2.437, 9.826], [10.127, 7.461, 5.4], [1.771, 6.149, 10.498], [0.096, 8.623, 7.816], [5.405, 4.219, 6.178], [4.582, 5.974, 9.756], [1.073, 3.748, 7.368], [0.381, 2.865, 8.523], [3.674, 9.359, 5.334], [9.43, 4.73, 10.306], [3.021, 3.514, 5.505], [7.392, 8.378, 10.786], [0.8, 4.905, 5.045], [4.531, 0.416, 10.89], [2.612, 4.845, 14.264], [6.175, 2.119, 12.698], [0.868, 6.426, 5.612], [0.818, 6.743, 14.834], [1.425, 3.586, 5.793], [3.498, 0.993, 8.135], [4.831, 1.484, 5.438], [4.603, 10.494, 7.505], [7.398, 9.34, 13.378], [6.742, 6.724, 6.421], [9.913, 8.779, 6.353], [4.023, 2.496, 7.737], [3.451, 0.798, 9.731], [2.048, 3.022, 12.353], [2.366, 6.415, 11.929], [4.919, 7.548, 10.062], [6.857, 8.356, 6.665], [5.226, 5.15, 10.969], [0.429, 5.244, 10.592], [9.579, 3.65, 9.124], [8.926, 2.773, 14.031], [1.055, 6.288, 7.231], [2.437, 3.305, 13.919], [8.903, 2.544, 12.432], [1.317, 7.613, 8.121], [7.937, 8.183, 12.32], [0.813, 2.128, 5.39], [8.851, 8.268, 15.379], [2.126, 0.716, 7.282], [2.839, 0.31, 14.327], [1.714, 0.493, 11.809], [6.137, 9.443, 5.669], [8.092, 0.326, 15.582], [8.157, 5.681, 10.177], [2.556, 10.113, 12.866], [10.188, 1.874, 11.807], [1.246, 2.762, 14.921], [5.452, 5.758, 6.792], [7.702, 9.39, 14.957], [3.242, 7.932, 6.0], [4.287, 6.706, 6.185], [3.008, 5.585, 9.596], [4.372, 2.923, 6.194], [5.309, 5.519, 8.398], [1.243, 1.979, 11.401], [7.299, 6.77, 12.852], [4.278, 9.962, 20.29], [1.853, 10.423, 16.278], [2.528, 3.419, 21.95], [4.278, 4.834, 22.436], [2.574, 8.678, 19.805], [2.529, 3.62, 19.892], [4.278, 10.081, 22.45], [6.032, 5.946, 22.156], [4.304, 5.873, 18.287], [9.527, 3.416, 21.954], [0.778, 4.831, 22.436], [1.074, 6.73, 17.123], [5.788, 6.736, 17.08], [2.528, 0.694, 22.154], [9.372, 8.826, 19.609], [4.277, 8.707, 23.921], [6.968, 5.193, 11.793], [7.774, 3.458, 23.909], [2.602, 6.71, 13.81], [8.579, 2.512, 16.821], [9.529, 2.165, 23.538], [2.527, 8.667, 21.966], [4.274, 3.462, 23.907], [0.779, 10.079, 22.45], [5.752, 1.646, 16.847], [0.516, 1.31, 16.859], [2.575, 10.041, 18.301], [7.918, 7.281, 17.15], [3.956, 9.94, 12.065], [7.78, 4.831, 22.44], [0.777, 6.265, 23.967], [7.75, 9.825, 20.418], [4.278, 1.022, 23.966], [6.025, 3.421, 21.952], [6.025, 8.669, 21.966], [8.972, 10.018, 18.114], [6.046, 1.21, 14.025], [0.778, 1.021, 23.968], [0.781, 3.46, 23.907], [0.722, 9.444, 20.246], [2.528, 7.412, 23.545], [7.546, 7.628, 19.121], [7.783, 6.265, 23.97], [9.528, 0.688, 22.158], [6.03, 0.694, 22.156], [0.231, 10.472, 14.613], [6.405, 3.703, 13.089], [7.433, 2.17, 19.236], [0.902, 4.706, 20.348], [9.529, 5.944, 22.152], [9.526, 8.665, 21.965], [4.278, 6.266, 23.965], [7.571, 0.87, 17.746], [7.776, 10.079, 22.452], [6.028, 2.169, 23.537], [3.215, 6.746, 16.611], [4.284, 0.672, 18.386], [4.315, 2.25, 19.604], [9.834, 7.364, 18.104], [2.529, 2.17, 23.536], [7.633, 4.666, 20.308], [2.527, 5.946, 22.151], [2.04, 7.021, 18.877], [8.184, 5.448, 16.727], [1.616, 3.154, 16.986], [7.778, 1.02, 23.971], [9.53, 7.412, 23.545], [0.778, 8.707, 23.921], [6.03, 7.414, 23.547], [6.008, 10.107, 18.356], [7.773, 8.706, 23.923], [4.309, 4.812, 20.26], [5.71, 10.131, 10.158], [0.034, 8.489, 14.252], [4.502, 7.555, 19.459], [0.466, 4.776, 17.18], [6.016, 3.503, 19.828], [4.52, 1.163, 15.26], [4.369, 7.53, 14.118], [3.919, 2.805, 14.353], [1.837, 8.71, 13.256], [5.731, 4.389, 18.03], [7.599, 1.72, 11.982], [2.975, 4.328, 17.996], [4.094, 9.872, 16.286], [4.721, 8.0, 15.95], [6.058, 8.768, 19.89], [9.501, 3.872, 19.24], [8.862, 4.045, 11.755], [9.736, 1.565, 15.355], [6.843, 3.877, 15.98], [6.604, 8.772, 15.958], [3.152, 1.634, 16.812], [1.089, 8.661, 16.36], [1.221, 2.558, 18.878]]}, "structure_after_r2SCAN": {"cell_angstrom": [10.5, 10.5, 29.0], "elements": "O Si O O O O Si O O O Si O O O Si O O Si O Si O Si O O O Si O Si Si O Si Si O O O O Si O O O O O Si O O O O O Si Si Si Si O O O O O O O O Si O O Si Si Si O O Si O Si O O Hf O Hf Hf Hf Hf O Hf O Hf Hf O O Hf O Hf O Hf O Hf O O Hf O O O Hf O Hf O O O O O O O O O O Hf O O O O O O O O O O O Hf Hf Hf O Hf O O Hf O O O O Hf O Hf O Hf O O O O Sn O O Sn Sn O O O O O O O Sn Sn Nd O Sn Nd O O O O", "tags": "01010000100110100100010101110100001000111101111011010101101111101001001111221122122112121211222211111221222112212122211112221221111212111222212111111111111111111111111", "positions_angstrom": [[2.121, 7.28, 5.029], [6.065, 8.607, 9.75], [10.264, 1.556, 7.764], [4.925, 1.789, 11.561], [2.691, 8.242, 7.518], [8.355, 8.876, 6.583], [4.831, 10.38, 5.912], [0.05, 10.174, 5.803], [9.477, 8.167, 12.446], [6.27, 8.581, 8.151], [0.687, 0.964, 6.54], [1.348, 7.489, 9.716], [1.299, 2.432, 9.797], [10.127, 7.461, 5.4], [1.741, 6.12, 10.482], [0.096, 8.623, 7.816], [5.405, 4.219, 6.178], [4.552, 5.964, 9.742], [1.073, 3.748, 7.368], [0.381, 2.865, 8.523], [3.674, 9.359, 5.334], [9.382, 4.729, 10.252], [3.021, 3.514, 5.505], [7.356, 8.321, 10.716], [0.8, 4.905, 5.045], [4.476, 0.386, 10.877], [2.458, 4.781, 14.332], [6.077, 2.123, 12.652], [0.868, 6.426, 5.612], [0.618, 6.684, 14.75], [1.425, 3.586, 5.793], [3.498, 0.993, 8.135], [4.831, 1.484, 5.438], [4.603, 10.494, 7.505], [7.318, 9.357, 13.249], [6.742, 6.724, 6.421], [9.913, 8.779, 6.353], [4.023, 2.496, 7.737], [3.406, 0.754, 9.714], [1.891, 3.016, 12.288], [2.29, 6.291, 11.948], [4.855, 7.547, 10.037], [6.857, 8.356, 6.665], [5.206, 5.143, 10.954], [0.369, 5.261, 10.527], [9.556, 3.633, 9.093], [8.834, 2.717, 13.913], [1.055, 6.288, 7.231], [2.3, 3.271, 13.844], [8.821, 2.499, 12.318], [1.317, 7.613, 8.121], [7.876, 8.163, 12.248], [0.813, 2.128, 5.39], [8.687, 8.257, 15.272], [2.126, 0.716, 7.282], [2.689, 0.298, 14.222], [1.617, 0.444, 11.728], [6.137, 9.443, 5.669], [7.914, 0.306, 15.505], [8.089, 5.659, 10.142], [2.448, 10.055, 12.783], [10.073, 1.8, 11.658], [1.103, 2.686, 14.804], [5.452, 5.758, 6.792], [7.554, 9.385, 14.838], [3.242, 7.932, 6.0], [4.287, 6.706, 6.185], [2.984, 5.557, 9.589], [4.372, 2.923, 6.194], [5.309, 5.519, 8.398], [1.148, 1.932, 11.34], [7.239, 6.763, 12.818], [4.045, 10.006, 20.1], [1.674, 10.44, 16.147], [2.287, 3.484, 21.754], [4.037, 4.898, 22.24], [2.351, 8.714, 19.626], [2.28, 3.692, 19.712], [4.037, 10.145, 22.253], [5.791, 6.01, 21.96], [4.067, 5.917, 18.112], [9.286, 3.48, 21.758], [0.537, 4.895, 22.24], [0.828, 6.712, 16.979], [5.567, 6.802, 16.981], [2.287, 0.758, 21.957], [9.157, 8.853, 19.442], [4.036, 8.771, 23.725], [6.939, 5.177, 11.775], [7.533, 3.522, 23.712], [2.47, 6.646, 13.824], [8.39, 2.511, 16.713], [9.288, 2.229, 23.342], [2.286, 8.732, 21.77], [4.033, 3.526, 23.711], [0.538, 10.144, 22.253], [5.58, 1.68, 16.724], [0.329, 1.302, 16.752], [2.361, 10.076, 18.136], [7.69, 7.252, 16.981], [3.874, 9.901, 12.028], [7.539, 4.896, 22.243], [0.536, 6.33, 23.771], [7.517, 9.88, 20.21], [4.037, 1.087, 23.77], [5.784, 3.486, 21.756], [5.784, 8.733, 21.77], [8.853, 10.097, 17.983], [5.943, 1.192, 13.963], [0.538, 1.086, 23.772], [0.54, 3.524, 23.71], [0.505, 9.469, 20.06], [2.287, 7.477, 23.349], [7.341, 7.666, 18.951], [7.542, 6.33, 23.773], [9.287, 0.753, 21.962], [5.789, 0.758, 21.959], [0.049, 10.465, 14.473], [6.328, 3.696, 13.099], [7.236, 2.222, 19.115], [0.647, 4.768, 20.145], [9.288, 6.008, 21.955], [9.285, 8.729, 21.768], [4.037, 6.331, 23.769], [7.38, 0.874, 17.675], [7.536, 10.143, 22.255], [5.787, 2.234, 23.34], [3.003, 6.769, 16.377], [4.07, 0.719, 18.252], [4.102, 2.313, 19.437], [9.616, 7.367, 17.938], [2.288, 2.234, 23.339], [7.404, 4.738, 20.099], [2.286, 6.01, 21.955], [1.872, 7.038, 18.679], [7.927, 5.434, 16.542], [1.399, 3.176, 16.835], [7.537, 1.084, 23.775], [9.289, 7.476, 23.349], [0.537, 8.771, 23.725], [5.789, 7.479, 23.351], [5.795, 10.131, 18.192], [7.532, 8.77, 23.726], [4.073, 4.879, 20.06], [5.682, 10.113, 10.18], [-0.09, 8.471, 14.189], [4.28, 7.599, 19.296], [0.184, 4.757, 17.06], [5.801, 3.568, 19.635], [4.366, 1.157, 15.147], [4.264, 7.477, 13.99], [3.806, 2.766, 14.18], [1.738, 8.654, 13.198], [5.484, 4.404, 17.818], [7.474, 1.744, 11.875], [2.718, 4.391, 17.805], [3.919, 9.892, 16.172], [4.537, 8.036, 15.809], [5.842, 8.783, 19.708], [9.278, 3.907, 19.046], [8.822, 4.022, 11.695], [9.543, 1.515, 15.272], [6.643, 3.782, 15.83], [6.42, 8.761, 15.784], [2.97, 1.669, 16.671], [0.909, 8.662, 16.192], [1.008, 2.581, 18.731]]}, "notes_on_the_results": {"known_limit": "Where our DFT code holds a lanthanide's 4f shell in the core, it uses pslibrary's PAW files with an added f projector. That projector was set by agreement with VASP, so a repeat in VASP isn't wholly independent. "}, "run_times": ["melt and quench of 2 cells with the learned potential PET-MAD, 64 runs (167 atoms): 2,183 to 5,127 s each on 4 vCPUs (AMD EPYC, Intel Xeon).", "r²SCAN relaxation in our DFT code, 128 runs (167 atoms): 126 to 1,354 s each on 16 vCPUs (AMD EPYC, Intel Xeon).", "HSE06 single point in our DFT code, 3 runs (167 atoms): 932 to 1,155 s each on 16 vCPUs (Intel Xeon)."]}